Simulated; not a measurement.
{"formula": "ZrNiRuAl", "space_group": "F-43m", "property": "orbital make-up of the electronic states", "method": {"name": "r²SCAN, with Löwdin's projections of the states", "program": "our DFT code", "known_error": "In our tests on 61 crystals, our DFT code and VASP agreed within 0.05 eV on a centre and 1 point on a share nine times in ten, but another choice of orbitals often changes a share by 10 to 60% of itself, and typically moves a centre by 0.1 eV, or by 0.3 for an early metal's d and 0.7 for a metal's p."}, "notes": ["Our DFT code projects the states on free atoms' orbitals, made orthogonal by Löwdin's method, and our own script averages over energy, so counts and shares are approximate.", "A shell's centre is the mean energy of the middle 80% of its filled states, over all its element's atoms, and its marks are the means around their 10% and 90% points. Its count includes its share of the bonds, so a formally empty shell has one too.", "Energies are from the Fermi level, and states are counted down to −12 eV, or −17 for Zr 4d and Al 3p. A shell may have gaps between its marks, so its centre is a mean and needn't be a level. Weight in a distant band can pull a mark far out, and the centre too.", "Densities of states are of both spins, and are converged to about 5%, except beside narrow peaks and in dips. Those at the Fermi level are averaged over about 0.1 eV, so beside a steep edge they take in its tail.", "The rest of the states lies in shells that aren't named, such as most elements' outer s, or in no orbital, as between the atoms. Most metals' empty p shells aren't projected on, so their neighbours' counts and shares take in part of that weight."], "caution": "The crystal's structure or ground state is in some doubt; see the notes after the results.", "values": {"filled_shells": {"Zr 4d": {"electrons_per_atom": 3.1, "centre_eV": -3.07, "lower_mark_eV": -5.6, "upper_mark_eV": -0.9}, "Ni 3d": {"electrons_per_atom": 8.8, "centre_eV": -2.58, "lower_mark_eV": -3.8, "upper_mark_eV": -1.5}, "Ru 4d": {"electrons_per_atom": 7.5, "centre_eV": -2.62, "lower_mark_eV": -4.6, "upper_mark_eV": -1.3}, "Al 3p": {"electrons_per_atom": 2.3, "centre_eV": -3.5, "lower_mark_eV": -5.5, "upper_mark_eV": -0.9}}, "states_at_the_fermi_level_per_eV_per_atom": 0.56, "mean_states_per_eV_per_atom_in_ranges_from_the_fermi_level": {"−1.5 to 0 eV": 0.52, "−0.3 to 0 eV": 0.38, "0 to 0.3 eV": 0.7, "0 to 1.5 eV": 0.53}, "shares_at_the_fermi_level_percent": {"Ni 3d": 35, "Ru 4d": 22, "Zr 4d": 22, "Al 3p": 13, "the rest": 8}, "states_at_the_fermi_level_per_eV_per_atom_of_its_element": {"Zr 4d": 0.5, "Ni 3d": 0.77, "Ru 4d": 0.5, "Al 3p": 0.28}}, "structure": {"cell": {"a": 6.193}, "sites": [["Zr", "4a", 0, 0, 0], ["Ni", "4c", 0.25, 0.25, 0.25], ["Ru", "4d", 0.75, 0.75, 0.75], ["Al", "4b", 0.5, 0.5, 0.5]], "relaxed_in": "r²SCAN", "starting_structure": "a calculated one from the Alexandria database"}, "ground_state": {"method": "r²SCAN", "program": "our DFT code", "energy_above_hull_meV_per_atom": 71, "magnetic_order": "ferromagnetic"}, "notes_on_the_results": {"notes": ["Within 1.5 eV of the Fermi level the density of states, per eV and atom and averaged over about 0.1 eV, is highest (1.00) at −1.30 eV. Within 1.5 eV of the Fermi level it is lowest (0.099) at +1.25 eV.", "The remaining notes are on the crystal's structure and ground state.", "DFT often gives a metal weak moments that the real one lacks, so this one's may not be real."]}, "run_times": {"this_property": ["Our DFT code, r²SCAN single point with density of states (4 atoms, 10×10×10 k-mesh, 18×18×18 k-mesh for the density of states, spin-polarised): 55 s on 4 vCPUs (Intel Xeon)."]}}